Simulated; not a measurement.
{"formula": "Ba2PtAu", "space_group": "P2_1/m", "property": "Mössbauer parameters", "of": {"nucleus": "197Au"}, "method": {"name": "r²SCAN", "program": "dft", "known_error": "Those of linear gold(I) were 11 to 38% too small, and those of square-planar gold(III) up to 1.9 mm/s off, most of all where the measured one is near zero."}, "notes": ["Spin–orbit coupling is left out, which can move the gradients at and beside Pt and Au. In our tests it moved some heavy elements' by next to nothing, and Bi's in Bi₂Se₃ by over half.", "The line was fitted to shifts from −1.47 to +2.45 mm/s, so one outside that range may be further off."], "values": {"sites": {"Au": {"isomer_shift_mm_per_s": null, "quadrupole_splitting_mm_per_s": 1.88, "Vzz_1e21_V_per_m2": 17.4, "asymmetry": 0.33, "Vzz_axis": "along c"}}}, "structure": {"cell": {"a": 6.413, "b": 4.749, "c": 8.84, "beta": 110.57}, "sites": [["Ba", "2e", 0.221, 0.25, 0.4376], ["Ba", "2e", 0.2314, 0.25, 0.9249], ["Pt", "2e", 0.6529, 0.25, 0.2876], ["Au", "2e", 0.6584, 0.25, 0.7884]], "relaxed_in": "r²SCAN", "starting_structure": "a calculated one from the Alexandria database"}, "ground_state": {"method": "r²SCAN", "program": "dft", "energy_above_hull_meV_per_atom": 6, "magnetic_order": "none"}, "notes_on_the_results": {"notes": ["The parameters are for atoms at rest. Velocities are for the γ ray of 77.3 keV. The splitting has the sign of eQVzz, for the ground level's tabulated quadrupole moment Q of +547 mb (Stone, IAEA, INDC(NDS)-0833, 2021).", "At Au the isomer shift comes out as +7.28 mm/s.", "By Löwdin's projections in the DFT code, Au's d orbitals hold 9.71 electrons, and dxy + dx²−y² − (dxz + dyz)/2 − dz² is 0.00, with z along the axis of Vzz. These counts move charge from anions to cations, so they compare only between sites with like neighbours, and to about 0.03 electron. A positive imbalance makes Vzz more positive, but uneven p orbitals, which aren't counted, often outweigh it.", "The isomer shift is against a source in Pt, from the density at the nucleus by a straight line that is fitted to the measured shifts of 12 sites. It misses those by nearly a fifth of their range, so the shift isn't given as a value."]}, "run_times": {"this_property": ["r²SCAN single point with electric field gradients (8 atoms, 1,584 k-points): 93 s on 16 vCPUs (Intel Xeon).", "r²SCAN single point with electric field gradients on a coarser k-mesh as a check (8 atoms, 756 k-points): 1.9 min on 4 vCPUs (Intel Xeon).", "r²SCAN single point (8 atoms, 336 k-points): 16 s on 16 vCPUs (AMD EPYC).", "Together these used 37 vCPU-minutes."]}}